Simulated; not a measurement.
{"fragment": "SiH2I", "formula": "SiH2I", "covered_by": "PF3*, 3 in the cell, or 2.6 a nm²", "face": "NiSi(111)", "about": "Part of a network of reactions for the thermal atomic layer deposition of NiSi on itself. The slab was cut from the crystal at rev-vdW-DF2's lattice (a = 5.156, b = 3.364, c = 5.600 Å), and is 8.2 Å thick, with its lowest 57% of atoms held and Ni and Si outermost. In rev-vdW-DF2 it had the lowest surface energy, by only 1 to 3%, of 39 endings of 9 low-index faces that aren't polar, each in its smallest cell, at chemical potentials midway between those of the film's equilibria with its two neighbouring solids. In rev-vdW-DF2's tests of this slab with Cl, CO and an adatom, a finer k-mesh than the energies' moved an energy of adsorption by up to 0.01 eV (0.8%), a wider cell (where the site was the same) by 0.009 eV (0.7%), and more held layers by 0.03 eV (2.3%), where the percentages are of those energies' mean size.", "method": "Plane-wave PAW DFT in our DFT code. rev-vdW-DF2 made the structures and vibrations, from starts that learned potentials proposed, and r²SCAN+rVV10, optB88-vdW and RPBE are single points on those structures. optB88-vdW is close kin to rev-vdW-DF2, so their agreement shows little. RPBE has no dispersion, so it binds large fragments too weakly, to the slab and to each other. A star marks what is adsorbed. Energies are electronic, with no zero-point energy unless they say so. PET-MAD ran with D3 dispersion. The slab is Ni42Si48, with its lowest 51 atoms held, in a cell of 1.16 nm² by 25 Å, with a dipole correction. Its k-mesh is 2×2 shifted for structures and 3×3 shifted for energies, which are extrapolated from a Gaussian smearing of 0.2 eV. Each energy had a search for lower electronic states. rev-vdW-DF2's also tested for a magnet, and the other methods have spin only where it found one. In a bond or a structure the slab's atoms are marked (s) and the layer's (l), and z is from the slab's highest atom under the layer alone. Atoms count as bonded within 1.22 times the sum of their covalent radii plus 0.1 Å, and hollows of different stacking aren't told apart. Wavenumbers are with the slab held still, so by the reduced mass the stretch of a bond to one of its atoms is too low, by up to about half where that atom is much the lighter. The layer is held still too, so the stretch of a heavy atom's bond to one of its light atoms can be several times too low. The layer's copies are spectators, and whatever the equation names is added to them. Every structure has that same count, which stay whole on the slab but are arranged anew, and its energy is taken against the layer alone, as its own search arranged it, which needn't be the lowest way. What is added can squeeze the spectators into the rest of a small cell, which can cost more than on a wide face at this coverage. Only a metal atom that is added, bare or in a complex, may bond to spectators, and not if one of its ligands is their like. Any other bond to one counts as another species, and so as another step. Whether such a layer would form, or last at a process's temperature, isn't tested here.", "the_layer_alone_in_rev-vdW-DF2": {"copies_by_their_bonds": {"P to 1 Ni": 3}}, "known_errors": ["Against 9 binding energies of H, O and small molecules on Ru, Rh and Ir, derived from measurements, the mean absolute error was 0.33 eV (29% of the mean size) in rev-vdW-DF2, 0.49 (43%) in r²SCAN+rVV10, 0.33 (29%) in optB88-vdW and 0.29 (25%) in RPBE. In rev-vdW-DF2, all of them were too strong. RPBE's error is mostly that of NH₃ and two alkanes, which it binds too weakly or not at all. In rev-vdW-DF2, 7 differences between them of over 0.2 eV (0.61 on average) were 25% off, and 100% had the right sign. So rev-vdW-DF2 missed our pass mark (0.2 eV and 25%, with differences under 50% off and 85% right in sign). Trends between faces are barely tested. No measured case had a halogen, a precursor or a large ligand, or was on Mo or a compound.", "That check is of clean faces. Among spectators only two values were checked, water's binding among O on Ru and CO's barrier to burning among O on Rh (with 0.44 of a layer, against the measured 0.5), and the mean absolute error was 0.18 eV (20% of the mean size) in rev-vdW-DF2, 0.33 (37%) in r²SCAN+rVV10, 0.18 (21%) in optB88-vdW and 0.27 (30%) in RPBE. These are too few for a pass.", "A lower arrangement may exist. A fragment that is no step's reactant has seldom had such a start.", "Of 161 random states and tops on covered faces, a search twice as long from another seed found one lower by over 0.1 eV for 29 (18%), by 1.12 eV at most, and only a higher one for 25. It found one for 1 of the 2 that had none.", "In 14 random cases with no spin in the narrower cells, VASP's r²SCAN+rVV10 gave the saddles' heights over their two ends within 0.008 eV of this program's on average (1.0% of their mean size), and 0.04 eV at worst."], "search": "The learned potential PET-MAD relaxed 62 starts, and then 32 changes to the lowest. Some were set aside, as it broke up (4 starts). Another learned potential relaxed the lowest again. DFT relaxed 5 of the proposed structures.", "reaction": "SiH4(g) + HI(g) → SiH2I* + 1.5 H2(g)", "its_energy_eV": {"covered": {"rev-vdW-DF2": -1.69, "r²SCAN+rVV10": -1.87, "optB88-vdW": -1.75, "RPBE": -0.58, "range": "1.29 eV, 88% of their mean size (0.18 eV without RPBE)", "signs": "agree"}, "clean": {"rev-vdW-DF2": -1.83, "r²SCAN+rVV10": -1.95, "optB88-vdW": -1.88, "RPBE": -1.16}}, "rise_from_the_clean_face_eV": {"rev-vdW-DF2": 0.15, "r²SCAN+rVV10": 0.08, "optB88-vdW": 0.13, "RPBE": 0.59, "range": "0.51 eV, 215% of their mean size (0.07 eV without RPBE)", "signs": "agree"}, "in_rev-vdW-DF2": {"bonded": "Si to 1 Si; I to 1 Si", "bonded_on_the_clean_face": "Si to 1 Si", "bonds_to_the_slab_Å": {"Si1–Si(s)": [2.37], "I4–Si(s)": [3.06]}, "own_bonds_Å": {"Si1–H2": 1.49, "Si1–H3": 1.49, "Si1–I4": 2.5}, "bader_charge_e": 0.01, "bader_charges_e": {"Si1": 1.66, "H2": -0.62, "H3": -0.62, "I4": -0.41}, "work_function_eV": {"the_layer_alone": 5.04, "with_it": 4.84}, "wavenumbers_cm-1": "49 54 79 117 256 338 416 677 720 882 2148 2174", "to_the_nearest_spectators_Å": ["Si1–F(l) 2.84", "I4–F(l) 3.46", "I4–P(l) 3.81"], "structure_Å": "Si1 0.00 0.00 2.35; H2 -1.28 -0.50 2.92; H3 1.14 -0.33 3.26; I4 -0.24 2.47 2.65; Si(s) 0.48 -0.53 0.10; Si(s) 0.66 2.73 -0.26; F(l) 0.00 -2.75 3.03; F(l) -3.48 1.30 2.98; P(l) 3.39 3.42 2.02"}, "run_times": ["a search for a fragment's layers with the learned potential PET-MAD (126 atoms): 3,081 s on 16 vCPUs (AMD EPYC).", "anneals by molecular dynamics, and relaxations with a learned potential, and not DFT (102 atoms): 28 s on one shared H100.", "relaxations with a learned potential, and not DFT, 2 runs (102 to 106 atoms): 1 to 2 s each on one shared H100.", "rev-vdW-DF2 relaxation of a slab in our DFT code, 9 runs (102 to 106 atoms): 88 to 280 s each on 16 vCPUs (AMD EPYC, Intel Xeon).", "rev-vdW-DF2 single point on a slab in our DFT code, with a search for lower electronic states, 4 runs (102 to 106 atoms): 101 to 1,212 s each on 16 vCPUs (AMD EPYC, Intel Xeon).", "a search for a fragment's poses with the learned potential PET-MAD (94 atoms): 169 s on 16 vCPUs (AMD EPYC).", "a search for a fragment's poses among spectators with the learned potential PET-MAD (106 atoms): 386 s on 16 vCPUs (AMD EPYC).", "r²SCAN+rVV10 single point on a slab in our DFT code, with a search for lower electronic states, 2 runs (102 to 106 atoms): 156 to 225 s each on 16 vCPUs (AMD EPYC).", "optB88-vdW single point on a slab in our DFT code, with a search for lower electronic states, 2 runs (102 to 106 atoms): 63 to 69 s each on 16 vCPUs (AMD EPYC).", "RPBE single point on a slab in our DFT code, with a search for lower electronic states, 2 runs (102 to 106 atoms): 41 to 51 s each on 16 vCPUs (AMD EPYC).", "rev-vdW-DF2 force constants of an adsorbate by finite differences in our DFT code (106 atoms): 1,171 s on 16 vCPUs (Intel Xeon)."]}